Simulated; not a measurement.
{"formula": "Ba2LuTaO6", "space_group": "Fm-3m", "property": "electric field gradients and quadrupole couplings", "method": {"name": "r²SCAN", "program": "dft", "known_error": "In our tests on 74 crystals, 83 quadrupole couplings of various elements lay typically 10% from the measured ones, and within 25% four times in five, though small ones can be far off."}, "notes": ["The gradients are for atoms at rest. Vzz is the tensor's principal value of largest size. A coupling is the size of eQVzz/h, for the isotope's tabulated quadrupole moment Q (Stone, IAEA, INDC(NDS)-0833, 2021).", "Spin–orbit coupling is left out, which can move the gradients at and beside Lu and Ta. In our tests it moved some heavy elements' by next to nothing, and Bi's in Bi₂Se₃ by over half.", "The remaining notes are on the crystal's structure and ground state.", "In a wide-gap oxide of Ti, V, Nb, Ta, Mo or W, the gap in r²SCAN is typically 0 to 15% below the measured edge of absorption, by our tests.", "With spin–orbit coupling a gap in r²SCAN is usually too narrow, so it needn't be nearer the real one than the gap without."], "values": {"sites": {"Ba": {"Vzz_1e21_V_per_m2": 0.0}, "Lu": {"Vzz_1e21_V_per_m2": 0.0}, "Ta": {"Vzz_1e21_V_per_m2": 0.0}, "O": {"Vzz_1e21_V_per_m2": -0.27, "asymmetry": 0.0, "Vzz_axis": "along ⟨100⟩ (along its bonds to Lu and Ta)", "isotope": "17O", "quadrupole_coupling_size_MHz": 0.167, "highest_NQR_line_MHz": 0.05}}}, "structure": {"cell": {"a": 8.385}, "sites": [["Ba", "8c", 0.25, 0.25, 0.25], ["Lu", "4a", 0, 0, 0], ["Ta", "4b", 0.5, 0.5, 0.5], ["O", "24e", 0.2621, 0, 0]], "relaxed_in": "r²SCAN", "starting_structure": "a calculated one from the Materials Project"}, "ground_state": {"method": "r²SCAN", "program": "dft", "energy_above_hull_meV_per_atom": 0, "magnetic_order": "none"}, "notes_on_the_results": {"notes": ["Among the atoms of O, Vzz lies along 3 different directions.", "By Löwdin's projections, O's p orbital along the axis of Vzz holds 1.66 electrons, and the two across it 1.67 each on average. These counts move charge from anions to cations, so they compare only between sites with like neighbours, and to about 0.03 electron. In our tests an imbalance of under 0.2 electron followed the gradient poorly."]}, "run_times": {"this_property": ["r²SCAN single point with electric field gradients (10 atoms, 7×7×7 k-mesh): 7 s on 4 vCPUs (AMD EPYC).", "r²SCAN single point (10 atoms, 7×7×7 k-mesh): 6 s on 4 vCPUs (AMD EPYC).", "Together these used 52 vCPU-seconds."]}}